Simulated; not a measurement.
{"formula": "In2O3", "space_group": "R-3", "property": "orbital make-up of the electronic states", "method": {"name": "r²SCAN, with Löwdin's projections of the states", "program": "our DFT code", "known_error": "In our tests on 61 crystals, our DFT code and VASP agreed within 0.05 eV on a centre and 1 point on a share nine times in ten, but another choice of orbitals often changes a share by 10 to 60% of itself, and typically moves a centre by 0.1 eV, or by 0.3 for an early metal's d and 0.7 for a metal's p."}, "notes": ["Our DFT code projects the states on free atoms' orbitals, made orthogonal by Löwdin's method, and our own script averages over energy, so counts and shares are approximate.", "A shell's centre is the mean energy of the middle 80% of its filled states, over all its element's atoms, and its marks are the means around their 10% and 90% points. Its count includes its share of the bonds, so a formally empty shell has one too.", "What a shell has below the lowest energy that is counted, as in the 2s bands of N, O and F, is left out, so its count can be short.", "Energies are from the valence-band top, and states are counted down to −12 eV, or −17 for In 5s. A shell may have gaps between its marks, so its centre is a mean and needn't be a level. Weight in a distant band can pull a mark far out, and the centre too.", "The shares of the highest filled and the lowest empty state are means over any states that are degenerate with them. Those within 0.3 eV can differ, since a flatter band nearby can outweigh that state.", "The rest of the states lies in shells that aren't named, such as most elements' outer s, or in no orbital, as between the atoms.", "These states are calculated without spin–orbit coupling, which would split In 5p.", "The remaining notes are on the crystal's structure and ground state.", "The gap of an oxide of Zn, Cd, In or tetravalent Sn in r²SCAN is often half the real one."], "caution": "The crystal's structure or ground state is in some doubt; see the notes after the results.", "structure": {"cell": {"a": 5.551, "c": 15.132}, "sites": [["In", "3a", 0, 0, 0], ["In", "3b", 0, 0, 0.5], ["In", "6c", 0, 0, 0.202], ["O", "18f", 0.0182, 0.3077, 0.0935]], "relaxed_in": "r²SCAN", "starting_structure": "a calculated one from the Alexandria database"}, "values": {"filled_shells": {"In 5s": {"electrons_per_atom": 0.6, "centre_eV": -4.29, "lower_mark_eV": -5.2, "upper_mark_eV": -2.5}, "In 5p": {"electrons_per_atom": 0.7, "centre_eV": -2.56, "lower_mark_eV": -4.4, "upper_mark_eV": -1.0}, "O 2p": {"electrons_per_atom": 4.9, "centre_eV": -1.68, "lower_mark_eV": -4.3, "upper_mark_eV": -0.2}}, "shares_within_0.3_eV_of_the_valence_band_top_percent": {"O 2p": 95, "In 5p": 1, "the rest": 4}, "shares_within_0.3_eV_of_the_conduction_band_bottom_percent": {"In 5s": 62, "O 2p": 7, "In 5p": 5, "the rest": 26}, "shares_of_the_highest_filled_state_percent": {"O 2p": 95, "the rest": 5}, "shares_of_the_lowest_empty_state_percent": {"In 5s": 69, "In 5p": 2, "O 2p": 1, "the rest": 27}}, "ground_state": {"method": "r²SCAN", "program": "our DFT code", "energy_above_hull_meV_per_atom": 93, "magnetic_order": "none"}, "notes_on_the_results": {"notes": ["The remaining notes are on the crystal's structure and ground state.", "The crystal lies 93 meV per atom above another structure of this formula, a measured one (COD 2310009) in space group Ia-3."]}, "run_times": {"this_property": ["Our DFT code, r²SCAN single point with density of states (10 atoms, 6×6×6 k-mesh, 12×12×12 k-mesh for the density of states): 14 s on 16 vCPUs (AMD EPYC)."]}}